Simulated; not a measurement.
{"formula": "CuAgAuZn", "space_group": "I-4m2", "property": "plasma frequency and Fermi velocity", "method": {"name": "r²SCAN", "program": "The DFT code and BoltzTraP2 26.3.1", "known_error": "In our tests on 28 metals, its plasma frequencies missed the measured ones by 13% in the median and were mostly too high, most of all in the magnets Fe and FeSn, at 1.7 and 2.6 times the measured."}, "notes": ["BoltzTraP2 interpolated the bands from 301 irreducible k-points. The sums over the Fermi surface are at 300 K, without spin–orbit coupling. The plasma frequency is Drude's, unscreened. All electrons are taken to have one mean free path λ, which isn't calculated. Correlations that make electrons heavier are left out."], "values": {"plasma_frequency_eV": 9.22, "rms_fermi_velocity_1e5_m_per_s": 13.4, "resistivity_times_mean_free_path_1e-16_ohm_m2": 7.84, "lowest_plasma_frequency_eV": 9.15, "highest_plasma_frequency_eV": 9.34, "resistivity_times_mean_free_path_along_best_axis_1e-16_ohm_m2": 7.55, "resistivity_times_mean_free_path_along_worst_axis_1e-16_ohm_m2": 7.99}, "structure": {"cell": {"a": 4.135, "c": 6.998}, "sites": [["Cu", "2a", 0, 0, 0], ["Ag", "2c", 0, 0.5, 0.25], ["Au", "2d", 0, 0.5, 0.75], ["Zn", "2b", 0, 0, 0.5]], "relaxed_in": "r²SCAN", "starting_structure": "a calculated one from the Alexandria database"}, "ground_state": {"method": "r²SCAN", "program": "dft", "energy_above_hull_meV_per_atom": 39, "magnetic_order": "none"}, "notes_on_the_results": {"notes": ["The plasma frequency is 9.15 eV in the ab plane and 9.34 along c, with a root mean square of 9.22. On their own k-mesh, these sums have 0.27 states per eV and atom at the Fermi level.", "The resistivity times λ is 7.99 × 10⁻¹⁶ Ω m² in the ab plane and 7.55 along c, with a harmonic mean of 7.84."]}, "run_times": {"this_property": ["r²SCAN single point with band energies, 3 runs (4 atoms, 800 k-points): from 11 s (bands at 126 k-points) to 14 s (bands at 320 k-points) on 4 vCPUs (AMD EPYC), summing to 39 s.", "BoltzTraP2, band interpolation and Boltzmann transport, 2 runs (4 atoms, 3 bands): 7 s (126 irreducible k-points) and 7 s (301 irreducible k-points) on 4 vCPUs (Intel Xeon).", "Together these used 3.5 vCPU-minutes."]}}